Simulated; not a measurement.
{"formula": "Zn2GaAl5", "space_group": "Cmcm", "property": "Bader charges", "method": {"name": "r²SCAN, with Bader's analysis of the density", "program": "our DFT code", "known_error": "In our tests on over 100 crystals, our DFT code's and VASP's mean charges of an element differed by 0.01 e in the median, and by about 0.3 e at most, in perchlorates, where our DFT code's match a calculation with all the electrons."}, "notes": ["Sites are numbered by element in the order of the structure's list, and are given only where an element's atoms differ by 0.05 e or more.", "A Bader charge is not an oxidation state: in a salt it's usually smaller, and in an alloy it also counts how the atoms share the space.", "Our own script averages the atoms' charges, and gives any maximum of the density on a bond between two like atoms of a non-metal or metalloid to those atoms.", "Electrons between the atoms, as in an electride, count as an atom's unless the density has a maximum there."], "values": {"mean_charges_e": {"Zn": -0.45, "Ga": -0.76, "Al": 0.33}, "charges_of_unlike_sites_e": {"Al1": 0.3, "Al2": 0.25, "Al3": 0.43}, "mean_basin_volumes_Å3": {"Zn": 17.4, "Ga": 21.7, "Al": 15.9}}, "structure": {"cell": {"a": 3.909, "b": 11.796, "c": 11.801}, "sites": [["Zn", "8f", 0, 0.2452, 0.0822], ["Ga", "4c", 0, 0.7408, 0.25], ["Al", "4c", 0, 0.4069, 0.25], ["Al", "8f", 0, 0.0867, 0.5794], ["Al", "8f", 0, 0.4208, 0.5931]], "relaxed_in": "r²SCAN", "starting_structure": "a calculated one from the Alexandria database"}, "ground_state": {"method": "r²SCAN", "program": "our DFT code", "energy_above_hull_meV_per_atom": 87, "magnetic_order": "none"}, "notes_on_the_results": {"notes": ["The remaining notes are on the crystal's structure and ground state.", "The crystal's relaxation began in space group P2_1/m with 16 atoms in the primitive cell, and ended within 0.03 Å of the higher symmetry of space group Cmcm."]}, "run_times": {"this_property": ["Our DFT code, r²SCAN single point with Bader charges (16 atoms, 324 k-points): 43 s on 16 vCPUs (Intel Xeon)."]}}